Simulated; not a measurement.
{"formula": "SrCuGa", "space_group": "P2_13", "property": "optical response and colour of a metal", "method": {"name": "r²SCAN", "program": "dft", "known_error": "In our tests on 21 metals, its reflectance near 633 nm missed the measured one by 4 percentage points in the median, but by 19 to 28 in copper, TiN and AuAl₂, and in an earlier test by 38 in VN."}, "notes": ["The spectrum is that of independent particles, without local fields or spin–orbit coupling. The free electrons' damping isn't calculated, but taken as 0.1 eV. The transitions between bands are smeared by 0.1 eV, and their lifetimes, which would smooth peaks and dips, are left out.", "A reflectance is a flat surface's at normal incidence, and the colour is that of its mirror reflection in daylight. They and ε are means over polarisations. The film is free-standing and has that mean ε, and the sunlight is AM1.5G. The sphere is far smaller than the wavelength, and a value for a range is a mean over photon energy. The dip is the lowest clear local minimum from 390 to 750 nm, and its place is only rough.", "r²SCAN puts the filled d bands of Cu too high, so any transitions from them begin too low, in a true metal by some tenths of an eV.", "The lowest plasmon is taken as the first energy at which ε₁ rises through zero with an ε₂ under 2, or under 5 if that zero is sharp. The strongest peak of energy loss can lie far higher. Over 8 eV ε₁ often grazes zero, so the plasmon can be many eV wide, and another zero could have counted. Its energy hasn't been tested against measurement."], "values": {"unscreened_plasma_energy_of_free_electrons_eV": 2.5, "lowest_plasmon_eV": 11.38, "interband_onset_eV": null, "reflectance_percent": {"450 nm": 57, "550 nm": 60, "633 nm": 59, "650 nm": 60}, "permittivity_at_633_nm": {"ε1": -5.4, "ε2": 19}, "dip_in_reflectance": {"wavelength_nm": 610, "reflectance_percent": 58}, "interband_ε2": {"0.5 eV": 54, "0.75 eV": 40, "1 eV": 22, "1.25 eV": 27, "1.5 eV": 34, "2 eV": 19, "3 eV": 7.3, "5 eV": 3.5}, "plasmonic_quality_−ε1/ε2_at_633_nm": 0.29, "colour_CIELAB": {"L*": 82, "a*": -3, "b*": 2, "C*": 4}, "sunlight_absorbed_by_an_opaque_piece_percent": 41, "daylight_through_a_10_nm_film_percent": 25, "absorption_of_a_small_sphere_in_water_um2_per_um3": {"400 to 700 nm": 23, "700 to 1350 nm": 4.8}, "mean_interband_ε2_from_800_to_2500_nm": 34}, "structure": {"cell": {"a": 6.565}, "sites": [["Sr", "4a", 0.1104, 0.1104, 0.1104], ["Cu", "4a", 0.8358, 0.8358, 0.8358], ["Ga", "4a", 0.4101, 0.4101, 0.4101]], "relaxed_in": "r²SCAN", "starting_structure": "a calculated one from the Alexandria database"}, "ground_state": {"method": "r²SCAN", "program": "dft", "energy_above_hull_meV_per_atom": 18, "magnetic_order": "none"}, "notes_on_the_results": {"notes": ["The mean ε₁ first rises through zero at 0.96 eV, but with an ε₂ of 25 that is too damped to count as a plasmon. The lowest zero that is sharp, or has little loss, is the plasmon at 11.38 eV.", "Up to 8 eV, the mean ε₂ of the transitions between bands has local peaks of 38 at 1.4 eV and 2.8 at 6.7 eV. It is already over 1 at 0.3 eV, the lowest energy that is looked at, so no onset is given. A clear window, in which it stays under 1 just above the plasmon, is looked for only where the plasmon lies under 5 eV.", "The absorption of a small sphere of it in water has no strong, clear peak between 0.5 and 5 eV, but rises to 143 μm² per μm³ by 5 eV. The sphere's plasmon needs ε₁ near −3.5 and a small ε₂."]}, "run_times": {"this_property": ["r²SCAN single point with independent-particle optics (12 atoms, 250 k-points, 184 bands, k·p interpolation between the k-points): 1.9 min on 4 vCPUs (AMD EPYC)."]}}